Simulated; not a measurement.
{"series": "Pd through graphene with no defect, under biaxial tension", "what_changes": "the strain", "about": "These values are gathered from the members' own records, and the series may have further members that aren't given here. A pair of members is compared in the methods that have both. The methods disagree on it if two put it in opposite orders, each by more than any stated margin, and it's otherwise too close to tell if one is within that margin. Signs are counted likewise. A percentage is null where the mean size is within the margin. Agreement between methods doesn't show that they're right.", "quantities": [{"quantity": "the barrier for one neutral atom to pass through, from where it lands on the upper face (0 where it falls into the opening; a low one can hide a deep trap, as it leaves out the energy to get away), in eV", "methods_and_checks": ["Plane-wave PAW DFT in our DFT code, on a neutral, free-standing sheet. r²SCAN+rVV10 (in TaS₂ and NbS₂, rev-vdW-DF2) relaxed the minima and paths, which the learned potential PET-MAD-S 1.6 proposed, and the other functionals are single points at its structures. The barriers are unchecked, as we found no measured one for a metal's passage through a known opening. Against related measurements, mostly on supported sheets or bulk crystals, r²SCAN+rVV10 missed two of our marks. Taking a top under the free atom's energy plus 0.3 eV as passable, it gave 4 of 5 reported outcomes (3 of them inferred with DFT's help), but not the only one that was blocked, Au at bilayer silica. For K on graphene it gave a binding 46% (0.46 eV) stronger, and a height just over 7% lower, than those on graphite, against marks of 25% and 7%. It met our marks on 6 bond lengths in graphene's holes (1.2% off on average; 4 are EXAFS fits of N-doped carbon powders) and on adatoms' sites and magnetism (5 of 6 right, but not Co's site). The search can miss a lower path or minimum. A second one, with other random starts and twice the effort, moved 5 of 58 random cases' barriers by over 0.1 eV: one down by 0.4 eV (53%), and four up by 8 to 14%. Another learned potential led DFT to a barrier over 0.1 eV lower in 2 of 27 (by 4 to 5%), and to such a deeper minimum in 1 of 28 (by 7% of its binding). Cells about twice as large moved 10 barriers by 0.05 eV on average (1.5% of their mean, but 45% of the smallest), and their binding energies by up to 7%, though the cases that depend most on the k-mesh weren't among them. In 4 cases VASP, on the same structures, differed by up to 0.02 eV in the barrier (at most 8%) and up to 0.13 eV in the binding energy (29% of that one)."], "members": [{"member": "0%", "r²SCAN+rVV10": 10.48, "HSE06+rVV10": 11.33, "rev-vdW-DF2": 9.86, "RPBE": 9.72}, {"member": "2%", "r²SCAN+rVV10": 10.29, "HSE06+rVV10": 11.01, "rev-vdW-DF2": 9.99, "RPBE": 10.14}, {"member": "4%", "r²SCAN+rVV10": 9.32, "HSE06+rVV10": 9.89, "rev-vdW-DF2": 9.14, "RPBE": 9.43}, {"member": "6%", "r²SCAN+rVV10": 5.53, "HSE06+rVV10": 5.7, "rev-vdW-DF2": 5.66, "RPBE": 6.21}], "agreement": {"margin": 0.1, "all methods": {"on_each_member's_sign": {"agree": 4, "disagree": 0}, "on_each_pair's_order": {"agree": 5, "disagree": 1}}, "HSE06+rVV10 against r²SCAN+rVV10": {"on_each_member's_sign": {"agree": 4, "disagree": 0}, "on_each_pair's_order": {"agree": 6, "disagree": 0}, "mean_difference": 0.578, "mean_absolute_difference_as_percent_of_the_mean_size": 6.5, "mean_absolute_difference_in_changes_between_members_as_percent_of_their_mean_size": 13.8}, "rev-vdW-DF2 against r²SCAN+rVV10": {"on_each_member's_sign": {"agree": 4, "disagree": 0}, "on_each_pair's_order": {"agree": 5, "disagree": 1}, "mean_difference": -0.242, "mean_absolute_difference_as_percent_of_the_mean_size": 3.5, "mean_absolute_difference_in_changes_between_members_as_percent_of_their_mean_size": 15.0}, "RPBE against r²SCAN+rVV10": {"on_each_member's_sign": {"agree": 4, "disagree": 0}, "on_each_pair's_order": {"agree": 5, "disagree": 1}, "mean_difference": -0.03, "mean_absolute_difference_as_percent_of_the_mean_size": 4.8, "mean_absolute_difference_in_changes_between_members_as_percent_of_their_mean_size": 29.0}}}, {"quantity": "the atom's binding energy in the deepest minimum that was found at the opening with the sheet's atoms in their places, from the free atom (positive where it binds), in eV", "methods_and_checks": ["Plane-wave PAW DFT in our DFT code, on a neutral, free-standing sheet. r²SCAN+rVV10 (in TaS₂ and NbS₂, rev-vdW-DF2) relaxed the minima and paths, which the learned potential PET-MAD-S 1.6 proposed, and the other functionals are single points at its structures. The barriers are unchecked, as we found no measured one for a metal's passage through a known opening. Against related measurements, mostly on supported sheets or bulk crystals, r²SCAN+rVV10 missed two of our marks. Taking a top under the free atom's energy plus 0.3 eV as passable, it gave 4 of 5 reported outcomes (3 of them inferred with DFT's help), but not the only one that was blocked, Au at bilayer silica. For K on graphene it gave a binding 46% (0.46 eV) stronger, and a height just over 7% lower, than those on graphite, against marks of 25% and 7%. It met our marks on 6 bond lengths in graphene's holes (1.2% off on average; 4 are EXAFS fits of N-doped carbon powders) and on adatoms' sites and magnetism (5 of 6 right, but not Co's site). The search can miss a lower path or minimum. A second one, with other random starts and twice the effort, moved 5 of 58 random cases' barriers by over 0.1 eV: one down by 0.4 eV (53%), and four up by 8 to 14%. Another learned potential led DFT to a barrier over 0.1 eV lower in 2 of 27 (by 4 to 5%), and to such a deeper minimum in 1 of 28 (by 7% of its binding). Cells about twice as large moved 10 barriers by 0.05 eV on average (1.5% of their mean, but 45% of the smallest), and their binding energies by up to 7%, though the cases that depend most on the k-mesh weren't among them. In 4 cases VASP, on the same structures, differed by up to 0.02 eV in the barrier (at most 8%) and up to 0.13 eV in the binding energy (29% of that one)."], "members": [{"member": "0%", "r²SCAN+rVV10": 1.52, "HSE06+rVV10": 1.19, "rev-vdW-DF2": 1.3, "RPBE": 0.65}, {"member": "2%", "r²SCAN+rVV10": 1.65, "HSE06+rVV10": 1.31, "rev-vdW-DF2": 1.42, "RPBE": 0.76}, {"member": "4%", "r²SCAN+rVV10": 1.79, "HSE06+rVV10": 1.44, "rev-vdW-DF2": 1.55, "RPBE": 0.89}, {"member": "6%", "r²SCAN+rVV10": 1.94, "HSE06+rVV10": 1.59, "rev-vdW-DF2": 1.69, "RPBE": 1.03}], "agreement": {"margin": 0.1, "all methods": {"on_each_member's_sign": {"agree": 4, "disagree": 0}, "on_each_pair's_order": {"agree": 6, "disagree": 0}}, "HSE06+rVV10 against r²SCAN+rVV10": {"on_each_member's_sign": {"agree": 4, "disagree": 0}, "on_each_pair's_order": {"agree": 6, "disagree": 0}, "mean_difference": -0.342, "mean_absolute_difference_as_percent_of_the_mean_size": 19.9, "mean_absolute_difference_in_changes_between_members_as_percent_of_their_mean_size": 5.0}, "rev-vdW-DF2 against r²SCAN+rVV10": {"on_each_member's_sign": {"agree": 4, "disagree": 0}, "on_each_pair's_order": {"agree": 6, "disagree": 0}, "mean_difference": -0.235, "mean_absolute_difference_as_percent_of_the_mean_size": 13.6, "mean_absolute_difference_in_changes_between_members_as_percent_of_their_mean_size": 7.1}, "RPBE against r²SCAN+rVV10": {"on_each_member's_sign": {"agree": 4, "disagree": 0}, "on_each_pair's_order": {"agree": 6, "disagree": 0}, "mean_difference": -0.892, "mean_absolute_difference_as_percent_of_the_mean_size": 51.7, "mean_absolute_difference_in_changes_between_members_as_percent_of_their_mean_size": 9.3}}}]}